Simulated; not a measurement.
{"formula": "BaPd4F12", "space_group": "Im-3m", "property": "orbital make-up of the electronic states", "method": {"name": "r²SCAN, with Löwdin's projections of the states", "program": "our DFT code", "known_error": "In our tests on 61 crystals, our DFT code and VASP agreed within 0.05 eV on a centre and 1 point on a share nine times in ten, but another choice of orbitals often changes a share by 10 to 60% of itself, and typically moves a centre by 0.1 eV, or by 0.3 for an early metal's d and 0.7 for a metal's p."}, "notes": ["Our DFT code projects the states on free atoms' orbitals, made orthogonal by Löwdin's method, and our own script averages over energy, so counts and shares are approximate.", "A shell's centre is the mean energy of the middle 80% of its filled states, over all its element's atoms, and its marks are the means around their 10% and 90% points. Its count includes its share of the bonds, so a formally empty shell has one too.", "What a shell has below the lowest energy that is counted, as in the 2s bands of N, O and F, is left out, so its count can be short.", "Energies are from the Fermi level, and states are counted down to −12 eV, or −17 for Ba 5p. A shell may have gaps between its marks, so its centre is a mean and needn't be a level. Weight in a distant band can pull a mark far out, and the centre too.", "Densities of states are of both spins, and are converged to about 5%, except beside narrow peaks and in dips. Those at the Fermi level are averaged over about 0.1 eV, so beside a steep edge they take in its tail.", "The rest of the states lies in shells that aren't named, such as most elements' outer s, or in no orbital, as between the atoms. Most metals' empty p shells aren't projected on, so their neighbours' counts and shares take in part of that weight.", "The empty d shell of Ba is projected on for the shares, and not for the counts.", "The d shell of Ba is wide enough to take in part of the neighbours' states, so its weight at the Fermi level can be too high.", "These states are calculated without spin–orbit coupling, which would split Ba 5p.", "The remaining notes are on the crystal's structure and ground state.", "Without a U, r²SCAN can turn an insulating oxide or halide with moments into a metal.", "r²SCAN can give a metal moments that are too large, or that the real one lacks, and can choose the wrong order."], "caution": "The crystal's structure or ground state is in some doubt; see the notes after the results.", "values": {"filled_shells": {"Ba 5p": {"electrons_per_atom": 5.9, "centre_eV": -10.72, "lower_mark_eV": -10.8, "upper_mark_eV": -9.0}, "Pd 4d": {"electrons_per_atom": 8.1, "centre_eV": -2.39, "lower_mark_eV": -6.0, "upper_mark_eV": -0.7}, "F 2p": {"electrons_per_atom": 5.6, "centre_eV": -4.11, "lower_mark_eV": -6.2, "upper_mark_eV": -1.9}}, "states_at_the_fermi_level_per_eV_per_atom": 0.14, "mean_states_per_eV_per_atom_in_ranges_from_the_fermi_level": {"−1.5 to 0 eV": 0.91, "−0.3 to 0 eV": 0.23, "0 to 0.3 eV": 0.11, "0 to 1.5 eV": 0.16}, "shares_at_the_fermi_level_percent": {"Pd 4d": 62, "F 2p": 33, "the rest": 5}, "states_at_the_fermi_level_per_eV_per_atom_of_its_element": {"Ba 5d": 0.003, "Pd 4d": 0.37, "F 2p": 0.066}}, "structure": {"cell": {"a": 8.28}, "sites": [["Ba", "2a", 0, 0, 0], ["Pd", "8c", 0.25, 0.25, 0.25], ["F", "24h", 0, 0.2372, 0.2372]], "relaxed_in": "r²SCAN", "starting_structure": "a calculated one from the Open Quantum Materials Database"}, "ground_state": {"method": "r²SCAN", "program": "our DFT code", "energy_above_hull_meV_per_atom": 75, "magnetic_order": "antiferromagnetic"}, "notes_on_the_results": {"notes": ["Within 1.5 eV of the Fermi level the density of states, per eV and atom and averaged over about 0.1 eV, is highest (1.65) at −1.30 eV. It stays above half of that from −1.58 to −0.73 eV, which reaches beyond those 1.5 eV. Within 1.5 eV of the Fermi level it is lowest (0.086) at +1.20 eV.", "The remaining notes are on the crystal's structure and ground state.", "In its magnetic order, a distortion strains the crystal by up to 1.8% and shifts atoms by up to 0.02 Å, which is averaged out in the structure that is given."]}, "run_times": {"this_property": ["Our DFT code, r²SCAN single point with density of states, 2 runs (17 atoms, 6×6×6 k-mesh, 11×11×11 k-mesh for the density of states, spin-polarised): 61 to 98 s each on 16 vCPUs (AMD EPYC).", "Of these, the runs added for the analysis of the shells (methods run: r²SCAN) used 26 vCPU-minutes.", "Of these, the runs added for the analysis of the Fermi level (methods run: r²SCAN) used 16 vCPU-minutes.", "A calculation may also rest on runs that weren't added for it."]}}